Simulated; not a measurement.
{"formula": "Na2SrCd2", "space_group": "I4/mmm", "property": "vacancy", "of": {"defect": "Na vacancy", "charge": 0}, "method": {"name": "r²SCAN supercell, relaxed in a fixed cell", "program": "dft", "known_error": "In 25 pure metals the vacancy's energy was 0.3 eV from the measured one on average and up to 1.1 eV off; no alloy or metallic compound was checked, and of magnetic compounds only two oxides, whose O vacancies were 0.3 and 0.9 eV too high."}, "notes": ["It is in a supercell of 50 atoms that repeats every 10.4 Å.", "Its cell was run without spin, so no moment was looked for."], "caution": "Some of these results are doubtful; see the notes after them.", "structure": {"cell": {"a": 4.634, "c": 14.832}, "sites": [["Na", "4d", 0, 0.5, 0.25], ["Sr", "2a", 0, 0, 0], ["Cd", "4e", 0, 0, 0.4037]], "relaxed_in": "r²SCAN", "starting_structure": "a calculated one from the Alexandria database"}, "values": {"formation_energy_with_its_atom_put_in_its_element_eV": 0.42, "the_same_with_no_atom_moved_eV": 0.69, "element_as": "bcc Na (space group Im-3m)", "change_of_net_moment_muB": null}, "ground_state": {"method": "r²SCAN", "program": "dft", "energy_above_hull_meV_per_atom": 93, "magnetic_order": "none"}, "notes_on_the_results": {"notes": ["Relaxing moves the nearest atoms: 4 Cd by 0.09 Å outwards on average; 4 Na by 0.52 Å inwards on average.", "One Sr lies 7.9 Å away, about as far as the supercell reaches, yet its bond to one Cd, which is 5.7 Å from the defect, goes from 3.57 to 3.73 Å. So the distortion may be that of the defect and its copies together, and a lone one's may differ. A learned potential (PET-OMat) gave DFT its first guess, and found no other low minimum by pushing the atoms around this vacancy. From the undistorted crystal, DFT reached the same energy.", "The crystal lies above a mixture that has elemental Na, so Na's chemical potential in it may be above the element's, which would raise the energy by as much."]}, "run_times": {"this_property": ["The learned potential PET-OMat, relaxations of a supercell with a vacancy (49 atoms, 1 defect position): 43 s on 16 vCPUs (Intel Xeon).", "r²SCAN relaxation in a fixed cell, 3 runs (12 k-points): from 58 s (49 atoms, 4 steps) to 2.3 min (49 atoms, 6 steps) on 16 vCPUs (Intel Xeon), summing to 4.3 min.", "r²SCAN single point, 2 runs (5 atoms): 27 s (120 k-points) and 82 s (960 k-points) on 4 vCPUs (Intel Xeon).", "r²SCAN single point, 2 runs (49 atoms): 52 s (12 k-points) and 4.8 min (96 k-points) on 16 vCPUs (Intel Xeon).", "Together these used 3.0 vCPU-hours.", "Its runs, timed or not, include those on the perfect crystal, but not any shared ones behind its element's energy."]}}